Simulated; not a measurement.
{"formula": "CdZn4Se5", "space_group": "R3m", "property": "lattice thermal conductivity", "of": {"temperature_K": 600}, "method": {"name": "the phonons' Boltzmann equation with three-phonon, four-phonon and isotope scattering, and wave-like tunnelling between branches, on forces from r²SCAN", "program": "The DFT code, phono3py 4.13 and FourPhonon 1.3, with our own scripts for the force constants", "known_error": "In our tests near 300 K, some in PBEsol, crystals that were too anharmonic for this method or had imaginary modes came out at 0.3 to 4 times the measured value."}, "notes": ["Cd and Zn are ordered here on sites with like surroundings, over which a real sample may mix them at random. The conductivity is the ordered model's. Scattering by disorder is left out, so the disordered alloy's may be several times lower, above all where it mixes unlike masses.", "An element's sites are numbered in the order in which the structure lists them.", "Wavevectors q are in the reciprocal axes of the conventional cell.", "The remaining notes are on the crystal's structure and ground state.", "The gap in r²SCAN is typically 20 to 30% too narrow, by our tests."], "caution": "Some of these results are doubtful; see the notes after them.", "values": {"conductivity_W_per_m_K": null}, "structure": {"cell": {"a": 4.061, "c": 50.14}, "sites": [["Cd", "3a", 0, 0, 0], ["Zn", "3a", 0, 0, 0.1979], ["Zn", "3a", 0, 0, 0.4018], ["Zn", "3a", 0, 0, 0.5958], ["Zn", "3a", 0, 0, 0.7998], ["Se", "3a", 0, 0, 0.0526], ["Se", "3a", 0, 0, 0.2468], ["Se", "3a", 0, 0, 0.4507], ["Se", "3a", 0, 0, 0.6445], ["Se", "3a", 0, 0, 0.8487]], "relaxed_in": "r²SCAN", "starting_structure": "a calculated one from the Alexandria database"}, "ground_state": {"method": "r²SCAN", "program": "dft", "energy_above_hull_meV_per_atom": 17, "magnetic_order": "none"}, "notes_on_the_results": {"notes": ["The conductivity isn't settled, since in displacements as large as thermal motion's at 600 K the cubic forces are 30.7% of the harmonic ones, and we trust force constants of the lattice at rest only up to 30%. Its phonons' widths are on average 3.8% of their frequencies. The fitted force constants give no imaginary phonon.", "The solution itself came to 3.15 W/(m K), as a mean over directions. That and the figures below may be far off, and count as no values. In our tests, crystals that were too anharmonic mostly came out at 0.4 to 0.9 times their measured conductivities, but CuI at 4 times. The force constants were fitted to the forces in 142 randomly displaced supercells, with Born charges found by perturbation theory with r²SCAN.", "By direction, the solution came to 3.53 W/(m K) in the plane of a and b, and 2.39 along c.", "The heat capacity is 1.71 MJ/(m³ K). In displacements as large as classical thermal motion's, the cubic forces are 31% of the harmonic ones. The strongest bonds set that figure, which says little of a loosely held atom. Over all the modes, most of which carry little heat, the phonons' widths are on average 3.8% of their frequencies, and would be 2.0% without four-phonon scattering. Four-phonon collisions make 30% of the scattering of those that carry the heat.", "Half of the heat is carried by phonons below 40 cm⁻¹, and nine tenths below 99, in a spectrum that reaches 244. Half is carried by free paths of over 27 nm, in modes that hold 1.2% of the heat capacity. Half is carried by phonons that are faster than 2.1 km/s, and half by those that live longer than 12 ps. These medians follow whichever modes still carry the heat, so more scattering can raise them.", "By frequency, in steps of 20 cm⁻¹ from zero, the shares of the heat are 16, 34, 15, 17, 8, 4 and 2%, with 3% above 140. By branch, counted from the lowest at each wavevector, the first 6 carry 18, 17, 10, 6, 11 and 4%, and the other 24 together 34%.", "These are the 8 modes with the largest shares of the heat on this mesh of 867 wavevectors, each with its number of equivalent wavevectors, its frequency, speed and lifetime, and their joint share: branch 3 at q = (1/17, 0, 0), ×6, 25 cm⁻¹, 4.3 km/s, 42 ps, 4.9%; branch 1 at q = (1/17, 0, 0), ×6, 11 cm⁻¹, 2.1 km/s, 160 ps, 4.7%; branch 2 at q = (1/17, 0, 0), ×6, 13 cm⁻¹, 2.3 km/s, 110 ps, 3.7%; branch 5 at q = (1/17, 0, 1), ×6, 35 cm⁻¹, 3.7 km/s, 29 ps, 2.7%; branch 5 at q = (0, 1/17, 1), ×6, 36 cm⁻¹, 3.8 km/s, 24 ps, 2.3%; branch 5 at q = (0, 0, 1), a wave that triples the cell, ×2, 31 cm⁻¹, 4.6 km/s, 35 ps, 2.3%; branch 1 at q = (1/17, 0, 1), ×6, 19 cm⁻¹, 2.2 km/s, 63 ps, 2.1%; branch 1 at q = (1/17, 1/17, 1), ×12, 24 cm⁻¹, 2.2 km/s, 35 ps, 1.8%. The modes nearest Γ also stand for the longer waves that the mesh misses, so their shares, and those of the lowest frequencies, depend on the mesh. The four-phonon rates are sampled at random, so the lifetime and share of a mode that is scattered mostly that way can be far off.", "It would be 49% higher without four-phonon scattering, 1% higher with one isotope of each element, and 2% lower by relaxation times, which treat every collision as resisting the flow. Tunnelling between modes gives 6% of it, or 0.18 W/(m K), which is left out of the shares of the heat above. Our own correction for the longest sound waves, which phono3py's mesh samples poorly, gives 11% of the conductivity. In grains of 100 nm, whose walls scatter every phonon, it is 2.17 W/(m K), or 69% as much. Of the heat in those grains, tunnelling aside, half is carried below 58 cm⁻¹ and nine tenths below 113, and the lowest three branches carry 32%. With the bulk crystal's tunnelling, the conductivity within such a grain is 2.56 W/(m K) along a, 2.56 along b and 1.39 along c. Tunnelling isn't calculated again for the mean values without four-phonon scattering, with one isotope of each element and in grains, but is held at 0.18 W/(m K).", "By the fitted force constants, the lowest optical mode at Γ is 31 cm⁻¹, moving the atoms mostly perpendicular to c, with 43% of its kinetic energy on Se (22% on Se4 and 11% on Se3), 37% on Cd and 20% on Zn; and the lowest mode of the waves that double the cell, at q = (0, 0, 3/2), is 17 cm⁻¹, moving the atoms mostly perpendicular to c, with 52% of its kinetic energy on Se (17% on Se5 and 15% on Se2) and 40% on Zn (14% on Zn1 and 12% on Zn3). Under 40 cm⁻¹ the fit can be off by tens of cm⁻¹, and can hide a weak instability.", "A separate calculation of its harmonic spectrum, by frozen waves, found no imaginary mode at its own wavevectors.", "The remaining notes are on the crystal's structure and ground state.", "Another structure of this formula, one from the Materials Project in space group I-4m2, lies 8 meV per atom below the crystal."]}, "run_times": {"this_property": ["Drawing of randomly displaced supercells: 1 s on 4 vCPUs (AMD EPYC).", "r²SCAN single point, 114 runs: from 18 s (30 atoms, 8 k-points) to 57 s (50 atoms, 4 k-points) on 4 vCPUs (AMD EPYC), summing to 67 min.", "r²SCAN single point, 32 runs: from 11 s (40 atoms, 8 k-points) to 1.8 min (50 atoms, 24 k-points) on 16 vCPUs (AMD EPYC), summing to 12 min.", "r²SCAN DFPT permittivity and Born charges with their ground state (10 atoms, 121 k-points, further k-points of its own for the field's response): 62 s on 16 vCPUs (AMD EPYC).", "phono3py and FourPhonon, phonon Boltzmann transport with three-phonon scattering and randomly sampled four-phonon processes, after a fit of force constants to given forces (10 atoms, 867 three-phonon q-points): 2.3 min on 16 vCPUs (AMD EPYC).", "Together these used 8.5 vCPU-hours."]}}